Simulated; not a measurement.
{"formula": "Cu2InGaS4", "space_group": "I-42m", "property": "large polarons", "method": {"name": "r²SCAN, by Fröhlich's model and Feynman's solution of it, from the band masses, the Born charges and the vibrations at Γ", "program": "dft", "known_error": "In our tests on six simple semiconductors and halides, the electrons' coupling lay within 20% of the value that follows from measurements in five (listed by Devreese, arXiv:cond-mat/0004497) and was half of it in CuCl (whose measured phonon we took from memory), and holes, edges of d or f bands and compounds of Pb, Bi or Po weren't tested."}, "notes": ["Spin–orbit coupling is left out. Where an edge is made of the levels of In, other than s levels, it can change that carrier's mass severalfold, and the other values change with the mass.", "Masses are in electron masses, at the polar phonons' energy from each band edge, and α is the Fröhlich coupling. The model leaves out short-range forces, which can trap a carrier whatever its α.", "The remaining notes are on the crystal's structure and ground state.", "r²SCAN puts Cu's and Ag's filled d levels too high, so such a compound's gap is typically 0.6 to 1.1 eV too narrow, and can close."], "caution": "Some of these results are doubtful; see the notes after them.", "structure": {"cell": {"a": 5.427, "c": 10.775}, "sites": [["Cu", "4d", 0, 0.5, 0.25], ["In", "2a", 0, 0, 0], ["Ga", "2b", 0, 0, 0.5], ["S", "8i", 0.2346, 0.2346, 0.3672]], "relaxed_in": "r²SCAN", "starting_structure": "a calculated one from the Alexandria database"}, "values": {"electron_frohlich_coupling": 0.244, "electron_polaron_binding_meV": 8.5, "electron_polaron_mass_m_e": 0.14, "hole_frohlich_coupling": 0.558, "hole_polaron_binding_meV": 20, "hole_polaron_mass_m_e": 0.77, "mean_longitudinal_polar_phonon_meV": 35}, "ground_state": {"method": "r²SCAN", "program": "dft", "energy_above_hull_meV_per_atom": 3, "magnetic_order": "none"}, "notes_on_the_results": {"notes": ["ε∞ is 7.91 and ε₀ is 10.7, and 1/ε∞ − 1/ε₀, as a mean over directions, is 0.0330. The longitudinal polar modes that screen most lie between 21 and 44 meV.", "Electrons, at Γ: the conductivity mass is 0.13, and α uses ⟨√m⟩² = 0.13. Summed over the polar modes, α is 0.24, and with a mean phonon of 35 meV the length √(ħ/2mω) is 28.6 Å. The polaron is bound by 8.5 meV, and its mass is 0.14.", "Holes, at Γ: the conductivity mass is 0.69, and α uses ⟨√m⟩² = 0.71, over 2 bands. Summed over the polar modes, α is 0.56, and with a mean phonon of 35 meV the length √(ħ/2mω) is 12.4 Å. The polaron is bound by 19.6 meV, and its mass is 0.77. With the band's anisotropy, the coupling is taken to add to the polaron's mass as α = 0.65 would in a round band. By direction and band, the masses run from about 0.15 to 3.5 or more, so one mass stands for them only roughly.", "With so narrow a calculated gap, ε∞ and a light band's mass can be far off, and the polarons' values with them."]}, "run_times": {"this_property": ["r²SCAN DFPT Γ-point phonons, permittivity and Born charges with their ground state (8 atoms, 245 k-points, further k-points of its own for the field's response): 65 s on 16 vCPUs (Intel Xeon).", "r²SCAN single point with band energies (8 atoms, 147 k-points, bands at 49 k-points): 19 s on 4 vCPUs (AMD EPYC).", "Together these used 19 vCPU-minutes."]}}